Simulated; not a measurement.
{"material": "amorphous SiO₂/largely crystalline HfO₂ with an oxide layer of 50% La and 50% Pm", "family": "dipole layers between amorphous silica and largely crystalline hafnia", "design": {"dopant": "La", "codopant": "Pm", "share": 50}, "added_cations_1e14_per_cm2": {"La": 3.63, "Pm": 3.63}, "method": "Learned potentials made this structure. NEP89 quenched the two films, and PET-MAD relaxed them, and then, with every mass set to 25 u, melted the middle of the stack at 5000 K, held it at 3200 K for 4.5 ps, cooled it to 1400 K in 9 ps and then to 100 K, and relaxed it. r²SCAN in our DFT code at 500 eV (PAW, Γ point, dipole correction) then relaxed it for up to 12 steps, towards 0.12 eV/Å. Atoms tagged 0 stayed where the potentials put them, and those tagged 2 moved as one body. The undoped stacks' and crystalline oxides' values were calculated beforehand in our DFT code, with the same PAW files. A threshold shift is the vacuum step of a blank, which is the same stack with a layer of HfO₂, less this stack's. The learned potential is poor for open 4f shells, so it melted La in place of Pm, and only the DFT relaxation tells the two apart. There Pm is trivalent, with its 4f electrons held in the core, so their levels are left out of the gap.", "check_against_measurements": "This method missed its check: for six elements, differences between mean shifts were 0.32 V off, where 0.25 was allowed and predicting no change gives 0.44. That supports a large change's direction, and not its size. The other quantities are unchecked. No measured shift was compared for Pm.", "limits": "There is no silicon channel, gate metal or fixed charge, and the layer was put at the interface by hand. The potentials have no explicit long-range electrostatics. PET-MAD's energies favour large dipoles more than r²SCAN's do, so it probably exaggerates differences between layers. The slab's free faces can set its gap. The melt's height is fixed by an assumed volume for each oxide, which the added thickness mostly repeats.", "note": "This is one small glass. Its step scatters from glass to glass by 0.6 to 1.2 V, depending on the layer, so only the mean of many is a prediction. A state's shares are as our DFT code divides it among the atoms, and another division would give other shares.", "caution": "Some of these results are doubtful; see the notes after them.", "zero_of_the_shifts": "The blank only adds HfO₂ to HfO₂, which should shift nothing, yet its vacuum step lies 0.26 ± 0.05 V from that of the stack with no layer, for an unknown cause. So the zero of these shifts is unsure by about that much, and those from the blank were mostly more negative than the measured ones.", "threshold_shift_of_all_cells_V": {"mean": -0.675, "standard_error": 0.064, "cells": 128, "mean_from_the_stack_with_no_layer": -0.411}, "r2SCAN": {"vacuum_step_hafnia_less_silica_eV": -1.507, "slab_gap_eV": 3.657, "highest_filled_state_shares": {"O": 0.94, "Si": 0.01, "Hf": 0.04, "Pm": 0.01, "La": 0.0}, "lowest_empty_state_shares": {"O": 0.4, "Si": 0.0, "Hf": 0.58, "Pm": 0.0, "La": 0.02}, "threshold_shift_V": 0.362, "largest_force_left_eV_per_angstrom": 0.045, "dopants": {"La": {"effective_coordination_number": 5.63, "oxygen_bond_angstrom": 2.452, "share_of_its_oxygens_on_Si": 0.38, "share_of_its_oxygens_on_Hf": 0.62}, "Pm": {"effective_coordination_number": 5.46, "oxygen_bond_angstrom": 2.365, "share_of_its_oxygens_on_Si": 0.59, "share_of_its_oxygens_on_Hf": 0.47}}, "Si_O_Si_bridges": 42, "oxygens_on_one_Si": 12, "O_O_bonds": 0}, "structure_from_the_learned_potentials": {"cell_angstrom": [10.5, 10.5, 29.0], "elements": "O O O O O O O O O Si O O Si Si O Si Si Si O O O O O O O Si O O O O O Si O O O O O O O O O O Si Si Si O Si O O O Si O O O Si Si O O Si Si Si O Si O Si Si O O Si O Si Si O Hf O O Hf Hf Hf O O Hf Hf O O O O Hf O O O O Hf Hf Hf Hf Hf O O O O Hf Hf O O O Hf O Hf O O O Hf Hf O O Hf O O Hf O Hf O O O Hf Hf O O O O O O Hf O O O O O O O O O O O O Pm Pm O O Pm La O La O O O O O La Pm La O O", "tags": "01101110110101000101001000100111001000011100110111111101000100000100111121112212122111121122111111222112222212221121222222121221111122122212111111111111111111111111", "positions_angstrom": [[2.528, 2.356, 7.643], [2.525, 8.014, 10.947], [9.735, 0.602, 10.352], [9.384, 2.866, 5.37], [5.169, 2.503, 12.425], [1.369, 2.72, 14.996], [3.102, 3.734, 11.902], [5.701, 1.542, 8.028], [4.088, 2.035, 10.074], [2.41, 8.575, 9.423], [9.777, 0.232, 5.639], [2.656, 8.657, 13.683], [1.121, 2.605, 8.417], [10.356, 1.969, 10.952], [4.651, 5.591, 5.1], [5.046, 5.304, 8.254], [5.757, 1.38, 6.415], [10.13, 9.766, 9.572], [10.267, 6.33, 7.455], [9.198, 3.044, 10.581], [6.161, 8.542, 7.757], [0.676, 4.146, 8.26], [6.237, 8.745, 10.247], [8.3, 8.687, 6.088], [2.06, 7.514, 8.24], [2.782, 2.344, 6.024], [2.949, 0.979, 12.214], [6.246, 7.569, 5.314], [6.214, 5.723, 7.222], [9.604, 8.577, 10.559], [1.255, 9.693, 9.396], [8.831, 4.552, 11.062], [2.756, 3.814, 5.336], [6.211, 10.37, 5.941], [6.657, 1.901, 10.433], [10.495, 1.789, 7.575], [9.468, 9.701, 8.094], [2.093, 6.323, 5.931], [4.251, 1.66, 5.802], [3.91, 9.075, 9.044], [1.163, 2.252, 9.974], [10.134, 7.526, 12.933], [6.706, 8.83, 6.26], [8.045, 3.649, 5.956], [3.192, 7.856, 12.421], [7.63, 2.002, 13.063], [3.29, 5.213, 5.919], [7.627, 8.336, 12.38], [9.72, 4.802, 12.413], [4.931, 6.616, 9.256], [3.688, 2.238, 11.645], [5.502, 4.024, 9.165], [6.133, 10.496, 12.262], [9.634, 10.028, 12.886], [1.117, 7.121, 6.969], [6.489, 1.592, 12.036], [1.428, 1.684, 5.375], [7.371, 4.934, 5.128], [9.78, 4.975, 8.222], [10.054, 7.28, 14.538], [6.162, 5.963, 5.617], [6.855, 2.518, 5.98], [9.676, 9.382, 6.523], [8.59, 4.231, 7.396], [10.389, 1.69, 5.943], [5.297, 8.237, 9.056], [3.717, 4.89, 7.449], [0.492, 8.458, 6.278], [6.21, 8.935, 11.845], [9.206, 5.393, 9.695], [5.504, 2.376, 9.386], [9.254, 8.66, 12.155], [3.522, 9.015, 23.9], [2.98, 4.288, 18.577], [1.134, 5.423, 19.067], [2.375, 5.089, 16.774], [1.773, 2.614, 23.47], [1.773, 7.864, 23.468], [0.258, 2.475, 16.611], [7.025, 6.574, 23.836], [3.512, 0.044, 20.207], [3.522, 5.2, 22.369], [5.273, 7.863, 23.468], [1.766, 10.318, 18.239], [9.259, 2.149, 18.168], [3.418, 5.376, 20.276], [7.015, 5.552, 20.29], [0.026, 10.45, 22.369], [9.533, 7.293, 17.612], [4.738, 5.138, 18.087], [0.021, 3.765, 23.893], [5.272, 9.33, 22.08], [1.905, 1.26, 19.672], [5.294, 1.282, 19.724], [5.316, 6.28, 19.609], [0.468, 5.904, 17.127], [5.297, 10.461, 16.026], [6.408, 7.543, 18.506], [0.024, 6.576, 23.836], [3.524, 1.325, 23.842], [1.774, 4.079, 22.078], [3.47, 9.216, 18.24], [0.079, 9.21, 17.413], [8.775, 9.334, 22.076], [1.775, 1.352, 21.888], [8.776, 6.605, 21.882], [8.773, 2.612, 23.463], [0.024, 9.017, 23.894], [8.672, 0.958, 19.613], [7.02, 3.763, 23.889], [5.27, 1.351, 21.882], [7.024, 1.324, 23.833], [7.617, 2.905, 17.148], [1.822, 7.105, 19.865], [5.273, 6.602, 21.884], [0.224, 8.153, 19.939], [5.271, 2.613, 23.463], [8.772, 4.082, 22.075], [8.778, 1.354, 21.88], [0.022, 5.199, 22.368], [1.776, 6.601, 21.885], [7.023, 10.447, 22.367], [0.067, 0.604, 20.27], [3.523, 3.766, 23.896], [9.939, 4.337, 16.914], [7.022, 5.199, 22.368], [3.523, 10.448, 22.374], [8.958, 9.846, 18.445], [10.182, 8.651, 15.417], [4.357, 8.526, 16.568], [1.552, 2.675, 18.254], [8.68, 6.48, 14.838], [1.776, 9.328, 22.076], [8.774, 7.866, 23.464], [6.953, 10.499, 20.282], [3.523, 6.574, 23.84], [0.023, 1.324, 23.84], [5.27, 4.08, 22.073], [3.722, 7.851, 19.622], [7.024, 9.015, 23.893], [6.863, 2.293, 19.02], [3.714, 2.575, 19.549], [0.07, 0.455, 16.255], [6.784, 9.292, 15.332], [7.32, 4.777, 11.636], [3.043, 6.286, 12.866], [8.486, 0.321, 14.699], [1.271, 4.2, 13.257], [8.91, 2.527, 15.509], [7.145, 4.605, 16.337], [7.959, 4.265, 14.119], [6.853, 7.007, 16.233], [4.88, 8.052, 12.296], [8.432, 7.737, 19.723], [4.892, 0.192, 18.038], [0.355, 2.102, 12.463], [3.722, 0.529, 15.142], [6.58, 1.52, 16.177], [0.802, 6.313, 15.027], [5.067, 5.226, 12.184], [1.736, 0.403, 14.001], [3.347, 6.739, 15.346], [1.787, 7.82, 17.664], [5.431, 5.828, 14.372]]}, "structure_after_r2SCAN": {"cell_angstrom": [10.5, 10.5, 29.0], "elements": "O O O O O O O O O Si O O Si Si O Si Si Si O O O O O O O Si O O O O O Si O O O O O O O O O O Si Si Si O Si O O O Si O O O Si Si O O Si Si Si O Si O Si Si O O Si O Si Si O Hf O O Hf Hf Hf O O Hf Hf O O O O Hf O O O O Hf Hf Hf Hf Hf O O O O Hf Hf O O O Hf O Hf O O O Hf Hf O O Hf O O Hf O Hf O O O Hf Hf O O O O O O Hf O O O O O O O O O O O O Pm Pm O O Pm La O La O O O O O La Pm La O O", "tags": "01101110110101000101001000100111001000011100110111111101000100000100111121112212122111121122111111222112222212221121222222121221111122122212111111111111111111111111", "positions_angstrom": [[2.528, 2.356, 7.643], [2.525, 7.978, 10.9], [9.703, 0.57, 10.34], [9.384, 2.866, 5.37], [5.163, 2.436, 12.41], [1.363, 2.522, 14.868], [3.072, 3.647, 11.919], [5.701, 1.542, 8.028], [4.082, 2.027, 10.063], [2.412, 8.586, 9.404], [9.777, 0.232, 5.639], [2.534, 8.584, 13.612], [1.121, 2.605, 8.417], [10.345, 1.929, 10.915], [4.651, 5.591, 5.1], [5.046, 5.304, 8.254], [5.757, 1.38, 6.415], [10.132, 9.75, 9.558], [10.267, 6.33, 7.455], [9.204, 3.009, 10.521], [6.161, 8.542, 7.757], [0.676, 4.146, 8.26], [6.22, 8.708, 10.245], [8.3, 8.687, 6.088], [2.06, 7.514, 8.24], [2.782, 2.344, 6.024], [2.944, 0.883, 12.158], [6.246, 7.569, 5.314], [6.214, 5.723, 7.222], [9.592, 8.543, 10.496], [1.258, 9.706, 9.391], [8.854, 4.502, 11.052], [2.756, 3.814, 5.336], [6.211, 10.37, 5.941], [6.653, 1.866, 10.406], [10.495, 1.789, 7.575], [9.468, 9.701, 8.094], [2.093, 6.323, 5.931], [4.251, 1.66, 5.802], [3.907, 9.093, 9.017], [1.164, 2.211, 9.959], [10.095, 7.376, 12.758], [6.706, 8.83, 6.26], [8.045, 3.649, 5.956], [3.153, 7.798, 12.382], [7.658, 1.877, 12.985], [3.29, 5.213, 5.919], [7.629, 8.335, 12.344], [9.751, 4.67, 12.409], [4.906, 6.616, 9.244], [3.675, 2.164, 11.639], [5.498, 4.025, 9.172], [6.067, 10.449, 12.236], [9.718, 9.924, 12.865], [1.117, 7.121, 6.969], [6.471, 1.524, 11.993], [1.428, 1.684, 5.375], [7.371, 4.934, 5.128], [9.78, 4.975, 8.222], [10.009, 7.043, 14.337], [6.162, 5.963, 5.617], [6.855, 2.518, 5.98], [9.676, 9.382, 6.523], [8.59, 4.231, 7.396], [10.389, 1.69, 5.943], [5.282, 8.238, 9.043], [3.717, 4.89, 7.449], [0.492, 8.458, 6.278], [6.183, 8.888, 11.84], [9.218, 5.38, 9.707], [5.494, 2.369, 9.381], [9.261, 8.598, 12.089], [3.474, 8.778, 23.649], [2.924, 4.046, 18.352], [1.078, 5.205, 18.861], [2.29, 4.845, 16.568], [1.725, 2.378, 23.218], [1.726, 7.626, 23.216], [0.202, 2.252, 16.427], [6.977, 6.337, 23.585], [3.468, -0.196, 19.962], [3.474, 4.962, 22.118], [5.225, 7.626, 23.217], [1.74, 10.103, 17.975], [9.202, 1.908, 17.948], [3.374, 5.14, 20.035], [6.961, 5.304, 20.04], [-0.021, 10.213, 22.118], [9.49, 7.059, 17.424], [4.676, 4.904, 17.838], [-0.027, 3.528, 23.642], [5.224, 9.093, 21.829], [1.858, 1.013, 19.429], [5.261, 1.055, 19.481], [5.268, 6.035, 19.353], [0.396, 5.662, 16.928], [5.253, 10.305, 15.804], [6.356, 7.318, 18.286], [-0.024, 6.339, 23.585], [3.477, 1.088, 23.591], [1.726, 3.842, 21.827], [3.45, 9.001, 18.002], [0.045, 8.983, 17.193], [8.728, 9.097, 21.825], [1.728, 1.115, 21.637], [8.729, 6.368, 21.631], [8.725, 2.376, 23.211], [-0.024, 8.78, 23.642], [8.621, 0.719, 19.367], [6.972, 3.526, 23.638], [5.222, 1.114, 21.631], [6.976, 1.087, 23.582], [7.571, 2.739, 16.946], [1.787, 6.893, 19.615], [5.225, 6.365, 21.633], [0.219, 7.979, 19.665], [5.224, 2.376, 23.212], [8.725, 3.845, 21.824], [8.731, 1.117, 21.629], [-0.025, 4.962, 22.116], [1.728, 6.364, 21.633], [6.976, 10.21, 22.116], [0.02, 0.359, 20.025], [3.475, 3.529, 23.644], [9.852, 4.107, 16.779], [6.974, 4.962, 22.116], [3.475, 10.211, 22.122], [8.907, 9.622, 18.191], [10.144, 8.377, 15.258], [4.371, 8.318, 16.342], [1.47, 2.455, 18.077], [8.628, 6.256, 14.622], [1.728, 9.09, 21.825], [8.727, 7.629, 23.213], [6.904, 10.26, 20.04], [3.475, 6.337, 23.588], [-0.024, 1.087, 23.588], [5.223, 3.843, 21.822], [3.69, 7.624, 19.378], [6.976, 8.778, 23.642], [6.809, 2.085, 18.806], [3.673, 2.33, 19.294], [-0.014, 0.243, 16.0], [6.779, 9.175, 15.103], [7.347, 4.694, 11.649], [3.012, 6.218, 12.789], [8.441, 0.204, 14.564], [1.261, 4.03, 13.209], [8.881, 2.358, 15.322], [7.11, 4.423, 16.112], [7.972, 4.077, 13.986], [6.794, 6.872, 15.965], [4.85, 8.013, 12.296], [8.376, 7.513, 19.462], [4.894, -0.048, 17.818], [0.352, 2.021, 12.424], [3.599, 0.347, 15.07], [6.545, 1.354, 15.962], [0.73, 6.028, 14.808], [5.045, 5.162, 12.092], [1.665, 0.298, 13.853], [3.271, 6.56, 15.232], [1.772, 7.583, 17.415], [5.393, 5.713, 14.24]]}, "notes_on_the_results": {"known_limit": "Where our DFT code holds a lanthanide's 4f shell in the core, it uses pslibrary's PAW files with an added f projector. That projector was set by agreement with VASP, so a repeat in VASP isn't wholly independent. "}, "run_times": ["melt and quench of 2 cells with the learned potential PET-MAD, 64 runs (164 atoms): 2,078 to 4,706 s each on 4 vCPUs (AMD EPYC, Intel Xeon).", "r²SCAN relaxation in our DFT code, 128 runs (164 atoms): 149 to 1,070 s each on 16 vCPUs (AMD EPYC, Intel Xeon).", "HSE06 single point in our DFT code, 4 runs (164 atoms): 526 to 915 s each on 16 vCPUs (AMD EPYC, Intel Xeon)."]}